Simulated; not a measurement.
{"formula": "Bi3CuO6", "space_group": "P2/m", "property": "core-level shift in X-ray photoemission", "of": {"line": "Bi 4f", "reference": "bismuth, in space group 166"}, "method": {"name": "r²SCAN without spin–orbit coupling, with a core electron taken out of one atom in a supercell of 40 atoms, and the valence electrons relaxed (ΔSCF). Our own script subtracts the reference crystal's result", "program": "VASP 6.6.1, with our DFT code and pydefect 0.10.1 for a charged supercell's images", "known_error": "In our tests on 16 lines of oxides with a gap, 11 shifts were 0.4 to 1.5 eV above the measured ones, by 1.1 on average, and the others, which were Ti's and those of the narrow-gap Bi₂O₂Se, were up to 0.8 below them."}, "notes": ["The hole leaves the supercell charged. The screening part includes a correction of +0.31 eV for its periodic images, with the electrons' permittivity of 6.7 to 8.7 that our DFT code gives in r²SCAN.", "Counted from the valence band's top, as the known error's measurements of such crystals are too, a shift tells as much of that top as of the atom's charge. Counted from the Fermi level, as most spectra are, the line would lie higher by up to that top's real distance from the conduction band. The top is r²SCAN's, whose error differs between kinds of state, so a small shift between two crystals with unlike tops may be the functional's.", "The sites of Bi are numbered as the structure lists them, and a value without a site is the mean over its atoms.", "A positive shift is a higher binding energy than the reference's. The initial-state part is from the level's depth in the ground state, and the screening part is positive where the hole is screened less well than in the reference. Satellites, vibrations and surfaces are left out.", "The level's depth is from the crystal's own cell, and the screening part from two runs of the supercell with the same settings, with the hole and without. There the hole's atom is a species of its own, and the others may have softer PAW files.", "The reference was calculated at its measured structure.", "The remaining notes are on the crystal's structure and ground state.", "r²SCAN binds monovalent Cu in oxides too weakly against divalent Cu and the metal, by about 0.1 eV for each Cu atom in our test against measurement. So it makes Cu₂O unstable against CuO and Cu, though the real one is stable.", "r²SCAN puts Cu's and Ag's filled d levels too high, so such a compound's gap is typically 0.8 to 1.5 eV too narrow, and can close."], "caution": "Some of these results are doubtful; see the notes after them.", "structure": {"cell": {"a": 3.979, "b": 5.561, "c": 6.758, "beta": 102.42}, "sites": [["Bi", "1a", 0, 0, 0], ["Bi", "2n", 0.3716, 0.5, 0.7267], ["Cu", "1c", 0, 0, 0.5], ["O", "2j", 0.5, 0.2643, 0], ["O", "4o", 0.0799, 0.233, 0.3221]], "relaxed_in": "r²SCAN", "starting_structure": "a calculated one, made by putting other elements into a structure from the Materials Project or the Crystallography Open Database and relaxing it with the learned potential PET-OMat"}, "values": {"binding_energy_from_the_valence_band_top_eV": 157.22, "binding_energy_shift_eV": 0.22, "initial_state_part_eV": -0.79, "screening_part_eV": 1.01, "binding_energy_from_the_valence_band_top_by_site_eV": {"Bi1": 157.21, "Bi2": 157.23}, "binding_energy_shift_by_site_eV": {"Bi1": 0.21, "Bi2": 0.23}, "initial_state_part_by_site_eV": {"Bi1": -0.84, "Bi2": -0.76}, "screening_part_by_site_eV": {"Bi1": 1.05, "Bi2": 0.99}, "counted_from": "the valence band's top", "reference_counted_from": "the Fermi level"}, "ground_state": {"method": "r²SCAN", "program": "our DFT code", "energy_above_hull_meV_per_atom": 56, "magnetic_order": "none"}, "notes_on_the_results": {"notes": ["In the supercell of the reference, bismuth, the hole raises the Fermi level by 0.3 eV, so these energies may all be too low by up to that much.", "The remaining notes are on the crystal's structure and ground state.", "The crystal's relaxation began in space group P-1 with 10 atoms in the primitive cell, and ended within 0.03 Å of the higher symmetry of space group P2/m."]}, "run_times": {"this_property": ["Our DFT code, r²SCAN DFPT permittivity and Born charges with their ground state (10 atoms, 224 k-points, 896-point k-mesh for the field's response in a reduced basis, 1,600-point k-mesh for the sum of the electric susceptibility): 6.3 min on 16 vCPUs (AMD EPYC).", "pydefect, image-charge correction: 1 s on 4 vCPUs (AMD EPYC).", "Its runs, timed or not, include those on its reference."]}}